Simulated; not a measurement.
{"formula": "ZnTiO3", "space_group": "R-3", "property": "Seebeck coefficient against doping and temperature", "of": {"carriers": "holes"}, "method": {"name": "Boltzmann equation at a constant relaxation time, on HSE06's bands with spin–orbit coupling, as our own script fitted them to its levels and r²SCAN's", "program": "The DFT code and BoltzTraP2 26.3.1", "known_error": "In our only tests with gaps over 1 eV in r²SCAN, on three oxides and TiCoSb, whose gaps reach 2.2 eV, it fell short of all 14 measured coefficients, typically by a third."}, "notes": ["BoltzTraP2 interpolated the bands from 341 k-points that symmetry leaves distinct, and misses further points near the edges by about 1 meV.", "Each mass is that of one parabolic band with as many holes and the same conductivity or Seebeck coefficient.", "The values without an axis are for grains of all orientations side by side.", "While one sign of carrier conducts, the coefficient depends on how the relaxation time changes with energy, and not on its length. The second set of values has scattering in proportion to the density of states, which in doped crystals missed measurements by more, nearly always falling short, and sometimes had the wrong sign.", "Doping only moves the Fermi level in the static crystal's bands, which is crude at 10²¹ per cm³. Phonon drag and polarons are left out, and whether the crystal can be so doped or so heated isn't calculated.", "The remaining notes are on the crystal's structure and ground state.", "In a wide-gap oxide of Ti, V, Nb, Ta, Mo or W, the gap in r²SCAN is typically 0 to 15% below the measured edge of absorption, by our tests."], "caution": "Some of these results are doubtful; see the notes after them.", "values": {"net_doping_per_cm3": [1e+18, 1e+19, 1e+20, 1e+21], "seebeck_coefficient_microvolt_per_K": {"300 K": [734, 536, 341, 166], "600 K": [826, 628, 430, 236], "900 K": [865, 667, 469, 272]}, "seebeck_coefficient_with_scattering_by_density_of_states_microvolt_per_K": {"300 K": [646, 448, 254, 92], "600 K": [760, 562, 364, 179], "900 K": [820, 621, 424, 231]}, "seebeck_coefficient_by_axis_microvolt_per_K": {"a": {"300 K": [734, 536, 341, 166], "600 K": [828, 629, 432, 238], "900 K": [867, 669, 471, 274]}, "c": {"300 K": [735, 537, 342, 167], "600 K": [822, 624, 426, 232], "900 K": [861, 663, 465, 268]}}, "conductivity_over_relaxation_time_1e18_per_ohm_m_s": {"300 K": [0.017, 0.17, 1.7, 16], "600 K": [0.013, 0.13, 1.3, 12], "900 K": [0.011, 0.11, 1.1, 10]}, "conductivity_over_relaxation_time_by_axis_1e18_per_ohm_m_s": {"a": {"300 K": [0.017, 0.17, 1.7, 15], "600 K": [0.013, 0.13, 1.3, 12], "900 K": [0.011, 0.11, 1.0, 10]}, "c": {"300 K": [0.018, 0.18, 1.8, 17], "600 K": [0.014, 0.14, 1.4, 13], "900 K": [0.011, 0.11, 1.1, 10]}}, "fermi_level_below_the_valence_band_top_eV": {"300 K": [-0.15, -0.09, -0.03, 0.04], "600 K": [-0.37, -0.25, -0.13, -0.01], "900 K": [-0.62, -0.44, -0.26, -0.07]}, "conductivity_mass_in_electron_masses": {"300 K": [1.6, 1.6, 1.6, 1.8], "600 K": [2.1, 2.1, 2.1, 2.3], "900 K": [2.7, 2.7, 2.7, 2.8]}, "seebeck_mass_in_electron_masses": {"300 K": [6.5, 6.5, 6.5, 7.1], "600 K": [6.6, 6.6, 6.6, 6.5], "900 K": [5.9, 5.9, 5.9, 5.8]}, "highest_power_factor_over_relaxation_time_1e10_W_per_m_K2_s": {"300 K": 44, "600 K": 69, "900 K": 75}, "doping_at_that_power_factor_per_cm3": {"300 K": 1e+21, "600 K": 1e+21, "900 K": 1e+21}, "seebeck_coefficient_at_that_power_factor_microvolt_per_K": {"300 K": 166, "600 K": 236, "900 K": 272}, "gap_of_these_bands_eV": 4.77}, "structure": {"cell": {"a": 5.071, "c": 13.872}, "sites": [["Zn", "6c", 0, 0, 0.1393], ["Ti", "6c", 0, 0, 0.3541], ["O", "18f", 0.0164, 0.3702, 0.9209]], "relaxed_in": "r²SCAN", "starting_structure": "a calculated one from the Materials Project"}, "ground_state": {"method": "r²SCAN", "program": "dft", "energy_above_hull_meV_per_atom": 9, "magnetic_order": "none"}, "notes_on_the_results": {"notes": ["The bands are r²SCAN's, corrected by a fit to HSE06's own levels at 46 k-points. Near the edges the fit misses a point that is left out of it by about 4 meV, on average.", "The bands have a gap of 4.77 eV, against a gap of 3.49 eV in r²SCAN with spin–orbit coupling.", "Within 0.3 eV of their top, the valence bands have maxima at a point near k = (0.5, −0.42, 0.24) (6 valleys), at a point near k = (0.13, 0.07, 0.35) (6 valleys, 0.06 eV lower) and at a point near k = (0.1, 0.19, 0.08) (6 valleys, 0.18 eV lower). Here k is in the reciprocal axes of the conventional cell. Valleys with a barrier of under 15 meV between them count as one.", "The highest power factor is sought among the dopings of 10¹⁷ to 10²¹ per cm³ that give the coefficient the carriers' own sign, and leave the Fermi level within 0.5 eV of the gap. At 300, 600 and 900 K it is still rising at one of those limits.", "The remaining notes are on the crystal's structure and ground state.", "Only estimates put some other structures of this formula higher, so one may still be lower. They rest partly on a stored DFT result in the DFT code's r²SCAN, and partly on structures that a learned potential relaxed, and DFT didn't."]}, "run_times": {"this_property": ["r²SCAN+SOC single point with band energies, 5 runs (10 atoms, 98 k-points): from 6 s (bands at 10 k-points) to 43 s (bands at 148 k-points) on 16 vCPUs, summing to 1.9 min.", "r²SCAN+SOC single point with band energies (10 atoms, 98 k-points, bands at 6 k-points): 13 s on 4 vCPUs (AMD EPYC).", "Gaussian-process model of a hybrid's correction to the bands, 3 runs: 2 s each on 4 vCPUs (AMD EPYC), summing to 6 s.", "HSE06+SOC single point with band energies, 2 runs (10 atoms, 50 k-points, light settings): 3.4 min (bands at 16 k-points) and 6.0 min (bands at 20 k-points) on 16 vCPUs (AMD EPYC).", "BoltzTraP2, band interpolation and Boltzmann transport (10 atoms, 13 bands, 341 irreducible k-points): 11 s on 4 vCPUs (AMD EPYC).", "BoltzTraP2, band interpolation and search for valleys (10 atoms, 13 bands, 341 irreducible k-points): 5 s on 4 vCPUs (AMD EPYC).", "Together these used 3.0 vCPU-hours."]}}